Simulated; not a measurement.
{"formula": "LaScO2Te", "space_group": "Cmcm", "property": "band gap under pressure", "method": {"name": "r²SCAN, from cells of slightly less and more volume with the shape and atoms relaxed, at 0 K", "program": "dft", "known_error": "In our tests of r²SCAN on nine mostly stiff crystals without moments, the gap's dE/d ln V was on average 1.0 eV from the measured one and its dE/dP 7 meV per GPa, though a soft crystal's error per GPa can be many times that."}, "notes": ["The slopes leave out spin–orbit coupling, which can change them.", "The remaining notes are on the crystal's structure and ground state.", "The gap in r²SCAN is typically 20 to 30% too narrow, by our tests.", "With spin–orbit coupling a gap in r²SCAN is usually too narrow, so it needn't be nearer the real one than the gap without."], "caution": "Some of these results are doubtful; see the notes after them.", "values": {"gap_slope_with_pressure_meV_per_GPa": 24.9, "gap_slope_with_log_volume_eV": -1.86, "least_direct_gap_slope_with_log_volume_eV": -1.6, "hydrostatic_bulk_modulus_GPa": 74.5}, "structure": {"cell": {"a": 5.635, "b": 12.644, "c": 5.538}, "sites": [["La", "4c", 0, 0.1035, 0.25], ["Sc", "4c", 0, 0.4358, 0.25], ["O", "8e", 0.2677, 0, 0], ["Te", "4c", 0, 0.7507, 0.25]], "relaxed_in": "r²SCAN", "starting_structure": "a calculated one from the Alexandria database"}, "ground_state": {"method": "r²SCAN", "program": "dft", "energy_above_hull_meV_per_atom": 86, "band_gap_eV": 1.79, "band_gap_with_spin_orbit_eV": 1.66, "magnetic_order": "none"}, "notes_on_the_results": {"notes": ["With 2% less and more volume (steps of 0.02 in ln V), and the shape and atoms relaxed, the pressure changes by +1.55 and −1.42 GPa, which is a bulk modulus of 74.5 GPa. Each 1% of volume changes a by 0.27%, b by 0.50% and c by 0.24%.", "The r²SCAN gap changes by +36 meV when squeezed and by −39 meV when stretched, so dE/d ln V is −1.86 eV and dE/dP is 24.9 meV per GPa.", "The least direct gap changes by +30 meV when squeezed and by −34 meV when stretched, so its dE/d ln V is −1.60 eV and its dE/dP is 21.5 meV per GPa.", "In this method a strain lowers the structure's energy, so it is mechanically unstable, and these results are for it with its symmetry kept."]}, "run_times": {"this_property": ["r²SCAN relaxation in a fixed cell, 6 runs (10 atoms, 200 k-points): from 6 s (1 step) to 20 s (5 steps) on 16 vCPUs, summing to 75 s.", "r²SCAN single point with band energies, 3 runs (10 atoms, 48 k-points): from 9 s (bands at 38 k-points) to 17 s (bands at 49 k-points) on 4 vCPUs, summing to 36 s.", "Together these used 22 vCPU-minutes."]}}